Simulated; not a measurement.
{"material": "amorphous B₀.₆Ba₀.₄O₁.₃ on GaN", "family": "amorphous insulators on GaN and silicon carbide", "design": {"channel": "GaN", "host": "B", "guest": "Ba", "share": 0.4, "nitrogen": 0}, "what": "one cell of amorphous B₀.₆Ba₀.₄O₁.₃", "formula": "Ba20B30O65", "method": "Quenched from the melt with the learned potential PET-MAD, which also gave the vibrations, and relaxed with its cell in r²SCAN (our DFT code). The gap with vibrations is from one snapshot, so its difference from the gap at rest is noisy. A gap is at Γ. It passes over one filled level for every 20 anions, and up to as many empty ones that are spread over fewer than ten atoms. The optical permittivity is from r²SCAN in VASP.", "check_against_measurements": {"summary": "Barriers for holes were compared with 18 photoemission values from three groups, mostly of simple oxides on GaN. A change of insulator within one group's values was 0.63 eV off, against 1.03 eV for predicting no change, but among the metal oxides alone it was hardly better than predicting no change. Barriers for electrons failed the same check (1.6 eV off, no better than no change), and oxynitrides, the interface's own dipole and the other properties are unchecked.", "properties": {"barrier for holes": {"bar": "missed, with an error in a change of 0.63 eV, where 0.5 was allowed and predicting no change gives 1.03", "least_change_taken_as_resolved": "0.65 eV"}}, "failed": {"barrier for electrons": "an error in a change of 1.63 eV, against a bar of 0.50 and 1.60 for predicting no change"}}, "known_limit": "Against 12 measured cases on GaN and SiC, ten of this method's conduction edges were within about 0.8 eV, as often high as low. MgO's was about 3 eV too low, and that of an oxide of Al and Ti 1.5 eV too high. So a change in the barrier for electrons between insulators was no better than predicting none.", "caveats": ["By our own rule, a cell is partly crystallised if its cations' strongest Bragg peak is over half a perfect crystal's. Glassy ones have 0.15 to 0.4 of it, and some lie between.", "The hybrid's gaps of these glasses can miss those of real films by about 2 eV either way. Silica's is 9.9 eV against a measured 8.9 (Afanas'ev and Stesmans, 2000), and MgO's barriers on GaN are 2.3 eV for holes and 0.1 for electrons, against a measured 1.2 and 2.8 (Supardan and colleagues, 2019)."], "quench_ps": 14.4, "partly_crystallised": false, "density_g_cm3": 3.79, "optical_permittivity_zz": 2.647, "gap_ev": {"r2scan": 4.493, "hse06": 5.545, "dielectric_dependent_pbe0": 7.486, "dielectric_dependent_pbe0_with_vibrations": 7.171}, "cations": {"B": {"anions_around": 2.933, "median_bond_angstrom": 1.377}, "Ba": {"anions_around": 6.95, "median_bond_angstrom": 2.762}}, "largest_force_left_ev_angstrom": 0.048, "structure_from_learned_potential": {"lattice_angstrom": [[12.36, 0.0, 0.0], [0.0, 12.36, 0.0], [0.0, 0.0, 12.36]], "sites_fractional": [["O", 0.7729, 0.5338, 0.2004], ["O", 0.6162, 0.2046, 0.0478], ["O", 0.2992, 0.9806, 0.2889], ["O", 0.3641, 0.587, 0.9827], ["B", 0.667, 0.5075, 0.444], ["O", 0.4388, 0.866, 0.3488], ["O", 0.0306, 0.3795, 0.055], ["B", 0.3433, 0.5077, 0.9096], ["Ba", 0.5457, 0.5609, 0.1314], ["B", 0.3762, 0.0511, 0.2338], ["O", 0.5766, 0.9112, 0.0064], ["B", 0.7605, 0.4528, 0.273], ["B", 0.9465, 0.9596, 0.3845], ["Ba", 0.3694, 0.8117, 0.9633], ["B", 0.94, 0.1093, 0.5225], ["O", 0.2482, 0.7865, 0.7959], ["B", 0.1229, 0.5903, 0.3686], ["Ba", 0.8665, 0.6812, 0.3248], ["B", 0.4616, 0.5898, 0.7732], ["B", 0.8625, 0.4377, 0.7373], ["O", 0.9596, 0.3899, 0.7194], ["O", 0.6156, 0.9347, 0.3588], ["O", 0.559, 0.5771, 0.73], ["O", 0.9524, 0.9994, 0.4964], ["B", 0.63, 0.8178, 0.9896], ["B", 0.9688, 0.7277, 0.7638], ["O", 0.3887, 0.8895, 0.5969], ["O", 0.2383, 0.003, 0.9339], ["O", 0.154, 0.3959, 0.5117], ["O", 0.9518, 0.6569, 0.8345], ["O", 0.7955, 0.6728, 0.6258], ["B", 0.9487, 0.9643, 0.9798], ["O", 0.6655, 0.4618, 0.3407], ["Ba", 0.7919, 0.8797, 0.59], ["Ba", 0.1942, 0.5349, 0.0948], ["O", 0.6366, 0.782, 0.4772], ["Ba", 0.4617, 0.6749, 0.538], ["B", 0.1675, 0.1199, 0.7261], ["O", 0.9243, 0.9888, 0.0808], ["O", 0.479, 0.0468, 0.2851], ["O", 0.0091, 0.0032, 0.3089], ["O", 0.7409, 0.2456, 0.5423], ["O", 0.5904, 0.7166, 0.9895], ["O", 0.8229, 0.3644, 0.2866], ["B", 0.5114, 0.9514, 0.3331], ["Ba", 0.9343, 0.387, 0.4882], ["O", 0.2622, 0.4334, 0.9185], ["Ba", 0.1732, 0.4411, 0.7255], ["O", 0.8087, 0.2196, 0.0373], ["O", 0.7236, 0.146, 0.1966], ["Ba", 0.5925, 0.3635, 0.6911], ["Ba", 0.2002, 0.1909, 0.46], ["B", 0.2081, 0.2739, 0.2192], ["Ba", 0.9452, 0.2044, 0.8422], ["O", 0.2207, 0.5482, 0.4068], ["Ba", 0.7254, 0.6479, 0.8275], ["O", 0.2004, 0.0794, 0.6304], ["O", 0.201, 0.3158, 0.1153], ["O", 0.3406, 0.4382, 0.5088], ["O", 0.7492, 0.8291, 0.9752], ["B", 0.365, 0.3978, 0.2753], ["B", 0.7889, 0.5754, 0.5852], ["O", 0.871, 0.8806, 0.3714], ["B", 0.4229, 0.3717, 0.4653], ["O", 0.1414, 0.1985, 0.2569], ["O", 0.4121, 0.6915, 0.7714], ["O", 0.4636, 0.0129, 0.7408], ["O", 0.3666, 0.4709, 0.1982], ["O", 0.175, 0.2223, 0.764], ["O", 0.0854, 0.1956, 0.0154], ["O", 0.4455, 0.3867, 0.3541], ["Ba", 0.1649, 0.8723, 0.6263], ["O", 0.5223, 0.2714, 0.8966], ["B", 0.3312, 0.8814, 0.3271], ["B", 0.0989, 0.2949, 0.0572], ["B", 0.4254, 0.9521, 0.6689], ["Ba", 0.6242, 0.2422, 0.3687], ["O", 0.0563, 0.9461, 0.9497], ["O", 0.6122, 0.3971, 0.0218], ["B", 0.6422, 0.8154, 0.3752], ["Ba", 0.1408, 0.0027, 0.1418], ["O", 0.2356, 0.7681, 0.1526], ["B", 0.2992, 0.7071, 0.741], ["O", 0.1352, 0.6653, 0.2816], ["B", 0.719, 0.1919, 0.0957], ["O", 0.2595, 0.7988, 0.3443], ["O", 0.4033, 0.5014, 0.8114], ["O", 0.4723, 0.2948, 0.5212], ["B", 0.1394, 0.9979, 0.8913], ["Ba", 0.8315, 0.4273, 0.0328], ["O", 0.107, 0.043, 0.793], ["B", 0.7841, 0.8893, 0.8847], ["O", 0.2838, 0.3188, 0.2901], ["O", 0.8768, 0.1249, 0.6161], ["Ba", 0.3126, 0.2102, 0.9485], ["O", 0.7413, 0.1946, 0.7311], ["O", 0.9811, 0.8005, 0.6926], ["Ba", 0.7422, 0.9376, 0.1755], ["O", 0.6707, 0.7643, 0.2838], ["B", 0.2121, 0.7443, 0.2543], ["O", 0.7695, 0.5526, 0.4729], ["O", 0.8049, 0.4415, 0.8291], ["O", 0.7295, 0.8821, 0.7922], ["B", 0.5821, 0.2981, 0.9859], ["B", 0.7815, 0.192, 0.6287], ["B", 0.2338, 0.4591, 0.4744], ["O", 0.5847, 0.5064, 0.5108], ["O", 0.8074, 0.4793, 0.6417], ["O", 0.872, 0.9588, 0.8954], ["Ba", 0.6205, 0.0779, 0.8644], ["O", 0.985, 0.1887, 0.4651], ["O", 0.0245, 0.5621, 0.3985], ["O", 0.2612, 0.6501, 0.6563], ["O", 0.3473, 0.1051, 0.1491], ["Ba", 0.9344, 0.1885, 0.2192]]}, "structure_after_r2scan": {"lattice_angstrom": [[12.32, -0.271, -0.246], [-0.271, 11.923, -0.165], [-0.246, -0.165, 12.276]], "sites_fractional": [["O", 0.7867, 0.5112, 0.1664], ["O", 0.6023, 0.2966, 0.0653], ["O", 0.3035, 0.0034, 0.3335], ["O", 0.3466, 0.6105, 0.9942], ["B", 0.6833, 0.5004, 0.434], ["O", 0.4296, 0.8601, 0.358], ["O", 0.0301, 0.3889, 0.0818], ["B", 0.3199, 0.5231, 0.9251], ["Ba", 0.5644, 0.5651, 0.128], ["B", 0.3836, 0.0656, 0.2714], ["O", 0.5892, 0.9271, 0.013], ["B", 0.7671, 0.4469, 0.2529], ["B", 0.9146, 0.9794, 0.3933], ["Ba", 0.3806, 0.8284, 0.9546], ["B", 0.9574, 0.0968, 0.5487], ["O", 0.2476, 0.7916, 0.7878], ["B", 0.1143, 0.5976, 0.3785], ["Ba", 0.8665, 0.6698, 0.3137], ["B", 0.4379, 0.5775, 0.772], ["B", 0.8781, 0.44, 0.7293], ["O", 0.9623, 0.3859, 0.7759], ["O", 0.6174, 0.9115, 0.3562], ["O", 0.5211, 0.5498, 0.7126], ["O", 0.9847, 0.9991, 0.4911], ["B", 0.6321, 0.8271, 0.9918], ["B", 0.9487, 0.7197, 0.7796], ["O", 0.394, 0.8706, 0.596], ["O", 0.2493, 0.0212, 0.9536], ["O", 0.1748, 0.3979, 0.5104], ["O", 0.9205, 0.6588, 0.8568], ["O", 0.7764, 0.6493, 0.635], ["B", 0.962, 0.9588, 0.9844], ["O", 0.68, 0.4837, 0.3194], ["Ba", 0.7908, 0.8579, 0.5887], ["Ba", 0.2027, 0.5374, 0.127], ["O", 0.6476, 0.7423, 0.4507], ["Ba", 0.4668, 0.657, 0.5334], ["B", 0.2016, 0.1075, 0.7312], ["O", 0.9407, 0.9798, 0.088], ["O", 0.4908, 0.045, 0.3088], ["O", 0.8876, 0.068, 0.3348], ["O", 0.7513, 0.2456, 0.533], ["O", 0.5793, 0.7265, 0.9863], ["O", 0.8186, 0.3562, 0.287], ["B", 0.5139, 0.9392, 0.343], ["Ba", 0.9486, 0.3591, 0.4642], ["O", 0.2361, 0.4463, 0.9376], ["Ba", 0.1669, 0.4371, 0.7266], ["O", 0.7685, 0.2274, 0.0016], ["O", 0.6966, 0.1601, 0.1672], ["Ba", 0.5951, 0.3474, 0.6746], ["Ba", 0.2289, 0.1871, 0.4853], ["B", 0.1935, 0.2751, 0.2299], ["Ba", 0.9564, 0.1718, 0.8045], ["O", 0.218, 0.5586, 0.3989], ["Ba", 0.6903, 0.6356, 0.8256], ["O", 0.2404, 0.0563, 0.643], ["O", 0.1915, 0.2949, 0.1183], ["O", 0.3589, 0.459, 0.4768], ["O", 0.7505, 0.8309, 0.9785], ["B", 0.3738, 0.3827, 0.2558], ["B", 0.817, 0.563, 0.5854], ["O", 0.8773, 0.8717, 0.3743], ["B", 0.4252, 0.3701, 0.445], ["O", 0.1211, 0.2071, 0.2764], ["O", 0.4066, 0.6888, 0.773], ["O", 0.4558, 0.9683, 0.7739], ["O", 0.385, 0.435, 0.1635], ["O", 0.2124, 0.2167, 0.764], ["O", 0.0563, 0.2075, 0.9964], ["O", 0.4568, 0.3758, 0.3351], ["Ba", 0.1561, 0.8531, 0.6121], ["O", 0.5336, 0.281, 0.8813], ["B", 0.3248, 0.8946, 0.359], ["B", 0.0882, 0.299, 0.0572], ["B", 0.4207, 0.9222, 0.6849], ["Ba", 0.6286, 0.2426, 0.3513], ["O", 0.069, 0.9466, 0.9542], ["O", 0.6253, 0.4553, 0.9516], ["B", 0.6437, 0.7898, 0.354], ["Ba", 0.1571, 0.0146, 0.1482], ["O", 0.2214, 0.801, 0.1869], ["B", 0.2946, 0.7056, 0.738], ["O", 0.1134, 0.6843, 0.3003], ["B", 0.6901, 0.2263, 0.0789], ["O", 0.2409, 0.8201, 0.3819], ["O", 0.3777, 0.5001, 0.8291], ["O", 0.4459, 0.282, 0.5043], ["B", 0.1537, 0.0015, 0.899], ["Ba", 0.8523, 0.4385, 0.975], ["O", 0.1288, 0.0344, 0.794], ["B", 0.7878, 0.8857, 0.8866], ["O", 0.2747, 0.3344, 0.2923], ["O", 0.8532, 0.0875, 0.5912], ["Ba", 0.33, 0.2431, 0.9594], ["O", 0.7327, 0.1678, 0.7111], ["O", 0.9736, 0.7836, 0.7028], ["Ba", 0.7494, 0.9486, 0.1837], ["O", 0.6663, 0.7492, 0.2548], ["B", 0.1932, 0.7684, 0.284], ["O", 0.7899, 0.5307, 0.4749], ["O", 0.7781, 0.4426, 0.7695], ["O", 0.7304, 0.8783, 0.7922], ["B", 0.5881, 0.3477, 0.9594], ["B", 0.7747, 0.1723, 0.6112], ["B", 0.2453, 0.4674, 0.4638], ["O", 0.5998, 0.4803, 0.4949], ["O", 0.8975, 0.4953, 0.63], ["O", 0.8837, 0.953, 0.8976], ["Ba", 0.6263, 0.0825, 0.8658], ["O", 0.0243, 0.185, 0.5729], ["O", 0.0207, 0.5591, 0.4125], ["O", 0.252, 0.6389, 0.655], ["O", 0.3541, 0.1264, 0.1911], ["Ba", 0.9148, 0.1994, 0.1757]]}, "run_times": ["r²SCAN and HSE06 on the channel's crystal in our DFT code (4 atoms): 11 s on 16 vCPUs (Intel Xeon).", "melt, quench and vibrations of the glass with PET-MAD, 6 runs (115 atoms): 2,493 to 4,988 s each on 4 vCPUs (AMD EPYC).", "r²SCAN relaxation of the glass in our DFT code, 6 runs (115 atoms): 607 to 1,363 s each on 16 vCPUs (Intel Xeon).", "levels of the glass in our DFT code, once with HSE06 and twice with dielectric-dependent PBE0, 6 runs (115 atoms): 420 to 1,497 s each on 16 vCPUs (Intel Xeon).", "melt and quench of the insulator on the channel with PET-MAD, 10 runs (292 atoms): 1,234 to 1,642 s each on 16 vCPUs (AMD EPYC).", "r²SCAN relaxation of the stack in our DFT code, 10 runs (382 atoms): 577 to 1,642 s each on 16 vCPUs (Intel Xeon)."]}